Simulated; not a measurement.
{"formula": "KPdPuS3", "space_group": "Cmcm", "property": "orbital make-up of the electronic states", "method": {"name": "r²SCAN, with Löwdin's projections of the states", "program": "our DFT code", "known_error": "In our tests on 61 crystals, our DFT code and VASP agreed within 0.05 eV on a centre and 1 point on a share nine times in ten, but another choice of orbitals often changes a share by 10 to 60% of itself, and typically moves a centre by 0.1 eV, or by 0.3 for an early metal's d and 0.7 for a metal's p."}, "notes": ["Our DFT code projects the states on free atoms' orbitals, made orthogonal by Löwdin's method, and our own script averages over energy, so counts and shares are approximate.", "A shell's centre is the mean energy of the middle 80% of its filled states, over all its element's atoms, and its marks are the means around their 10% and 90% points. Its count includes its share of the bonds, so a formally empty shell has one too.", "Energies are from the valence-band top, and states are counted down to −12 eV, or −17 for K 3p, Pu 6d and S 3p. A shell may have gaps between its marks, so its centre is a mean and needn't be a level. Weight in a distant band can pull a mark far out, and the centre too.", "In reality the 5f states of Pu are much changed by spin–orbit coupling and by correlation, which are left out, so their figures are only a rough guide.", "The shares of the highest filled and the lowest empty state are means over any states that are degenerate with them. Those within 0.3 eV can differ, since a flatter band nearby can outweigh that state.", "The rest of the states lies in shells that aren't named, such as most elements' outer s, or in no orbital, as between the atoms. Most metals' empty p shells aren't projected on, so their neighbours' counts and shares take in part of that weight.", "The d shell of Pu is wide enough to take in part of the neighbours' states, so its weight in the filled states can be too high.", "The remaining notes are on the crystal's structure and ground state.", "A partly filled 5f shell has several states in r²SCAN, and a calculation can end in one that is up to 0.1 eV per atom above the lowest, with another gap and another ranking of the magnetic orders.", "r²SCAN puts the filled 5f levels of plutonium too high and the empty ones too low, so the real gap may be much wider than r²SCAN's.", "r²SCAN can choose the wrong magnetic order, or give one to a crystal that really has none."], "caution": "The crystal's structure or ground state is in some doubt; see the notes after the results.", "values": {"filled_shells": {"K 3p": {"electrons_per_atom": 6.0, "centre_eV": -14.0, "lower_mark_eV": -14.1, "upper_mark_eV": -13.8}, "Pd 4d": {"electrons_per_atom": 9.0, "centre_eV": -2.75, "lower_mark_eV": -4.6, "upper_mark_eV": -0.7}, "Pu 6d": {"electrons_per_atom": 2.5, "centre_eV": null, "lower_mark_eV": null, "upper_mark_eV": -1.2}, "Pu 5f": {"electrons_per_atom": 5.2, "centre_eV": -1.32, "lower_mark_eV": -2.6, "upper_mark_eV": -0.5}, "S 3p": {"electrons_per_atom": 4.5, "centre_eV": -3.02, "lower_mark_eV": -4.7, "upper_mark_eV": -0.9}}, "shares_within_0.3_eV_of_the_valence_band_top_percent": {"Pd 4d": 33, "Pu 5f": 32, "S 3p": 27, "Pu 6d": 5, "the rest": 2}, "shares_within_0.3_eV_of_the_conduction_band_bottom_percent": {"Pu 5f": 59, "S 3p": 22, "Pd 4d": 14, "Pu 6d": 1, "the rest": 4}, "shares_of_the_highest_filled_state_percent": {"Pd 4d": 50, "S 3p": 32, "Pu 6d": 16, "the rest": 2}, "shares_of_the_lowest_empty_state_percent": {"Pu 5f": 51, "S 3p": 27, "Pd 4d": 16, "the rest": 6}}, "structure": {"cell": {"a": 4.095, "b": 13.646, "c": 10.371}, "sites": [["K", "4c", 0, 0.2623, 0.25], ["Pd", "4c", 0, 0.5476, 0.25], ["Pu", "4a", 0, 0, 0], ["S", "4c", 0, 0.9484, 0.25], ["S", "8f", 0, 0.3746, 0.5435]], "relaxed_in": "r²SCAN", "starting_structure": "a calculated one from the Alexandria database"}, "ground_state": {"method": "r²SCAN", "program": "our DFT code", "energy_above_hull_meV_per_atom": 80, "magnetic_order": "antiferromagnetic"}, "notes_on_the_results": {"notes": ["Part of Pu 6d lies far down, among the s bands, which pull its lower mark down to −12.9 eV, and can pull its centre too, which comes out at −4.94 eV, so neither is given as a value.", "The highest energy at which K 3p holds most of the states is −13.92 eV, and the next band begins 0.20 eV above that.", "The remaining notes are on the crystal's structure and ground state.", "The ground state's moments on plutonium are the spins alone, without the orbital moments that spin–orbit coupling brings. The real moments on plutonium, and their order, may be quite different, or they may vanish."]}, "run_times": {"this_property": ["Our DFT code, r²SCAN single point with density of states (24 atoms, 63 k-points, 336-point k-mesh for the density of states, spin-polarised): 3.2 min on 16 vCPUs (Intel Xeon)."]}}